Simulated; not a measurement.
{"formula": "Tl4OsO5", "space_group": "I4", "property": "band gap", "method": {"name": "HSE06, without phonons or spin–orbit coupling, but for the values that name the coupling", "program": "dft", "known_error": ""}, "notes": ["In our tests on eight semiconductors of Ru or Ir, HSE06's gaps were 0.3 eV wider than measured on average, and r²SCAN's were the nearer in six.", "The change that spin–orbit coupling makes to the gap is from HSE06 made self-consistent with it.", "Coordinates of k are in the reciprocal axes of the conventional cell.", "The remaining notes are on the crystal's structure and ground state.", "Another structure of this formula may hold other molecules, as an isomer does, and then isn't a form of the same compound."], "structure": {"cell": {"a": 8.466, "c": 5.249}, "sites": [["Tl", "8c", 0.1267, 0.3398, 0], ["Os", "2a", 0, 0, 0.3823], ["O", "2a", 0, 0, 0.0578], ["O", "8c", 0.0895, 0.1947, 0.4906]], "relaxed_in": "r²SCAN+rVV10", "starting_structure": "a calculated one from the Alexandria database"}, "values": {"band_gap_eV": 1.38, "gap_type": "indirect", "valence_top_at": "Γ", "conduction_bottom_at": "zone-boundary point k = (0.5, 0, 0.5)", "least_direct_gap_eV": 1.44, "least_direct_gap_at": "zone-boundary point k = (0.5, 0, 0.5)", "band_gap_with_spin_orbit_eV": 1.33, "least_direct_gap_with_spin_orbit_eV": 1.43}, "ground_state": {"method": "r²SCAN+rVV10", "program": "dft", "energy_above_hull_meV_per_atom": 75, "band_gap_eV": 0.51, "band_gap_with_spin_orbit_eV": 0.47, "magnetic_order": "none"}, "notes_on_the_results": {"notes": ["The coupling changes the ground state's gap by at most a third, and on average narrows its direct gaps by under a third of the least one, so the bands are taken not to be inverted by it.", "The remaining notes are on the crystal's structure and ground state.", "The crystal lies 75 meV per atom above another structure of this formula, one from our own calculations in space group I4/m."]}, "run_times": {"this_property": ["HSE06 single point with band energies (10 atoms, 5×5×5 k-mesh, bands at 6 k-points): 28 s on 16 vCPUs (Intel Xeon).", "HSE06+SOC single point with band energies (10 atoms, 5×5×5 k-mesh, bands at 3 k-points): 5.6 min on 32 vCPUs (Intel Xeon).", "Together these used 3.1 vCPU-hours."]}}